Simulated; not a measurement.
{"formula": "PbCuAsS3", "space_group": "Pmn2_1", "property": "the electronic and static permittivities, Born charges and optical vibrations at Γ", "method": {"name": "the dielectric response, starting from the crystal as relaxed in LDA", "program": "our DFT code", "run_in": "LDA", "as_run": ["Our DFT code calculated the response to a field and the vibrations at Γ by perturbation theory in LDA, for the relaxed crystal."], "by_quantity": ["birefringence: LDA, of the electrons alone, at long wavelengths; in size", "refractive index: LDA, of the electrons alone, at long wavelengths"], "in_general": "Perturbation theory gives the electronic permittivity and, except in most magnets, the Born charges. Where it can't take the ground state's functional, another stands in. Harmonic vibrations give the ions' part. Against measurements, r²SCAN's electronic permittivity was typically 5% off (HSE06's 2%), at worst 31% high or 66% low, and the top frequency 3%. Across 120 crystals, r²SCAN's static permittivity was typically 4% off below 20, and 21% above. Our DFT code gives the electrons' response and force constants. A repeat uses VASP. Our own scripts take slopes where runs give only forces or Berry phases, impose symmetry and sum rules, find the modes, and apply Gonze and Lee's formulas."}, "notes": ["Our DFT code calculated the response to a field and the vibrations at Γ by perturbation theory in LDA, for the relaxed crystal."], "caution": "Some of these results are doubtful; see the notes after them.", "values": {"electronic_permittivity": 11.29, "static_permittivity": 23.4, "refractive_index": 3.361, "birefringence": 0.156, "lowest_optical_vibration_at_Γ_in_cm⁻¹": 39, "highest_vibration_at_Γ_without_the_longitudinal_shift_in_cm⁻¹": 366, "highest_vibration_at_Γ_with_the_longitudinal_shift_in_cm⁻¹": 367}, "structure": {"cell": {"a": 7.508, "b": 7.869, "c": 8.55}, "sites": [["Pb", "2a", 0, 0.0641, 0], ["Pb", "2a", 0, 0.4179, 0.3024], ["Cu", "4b", 0.2414, 0.2217, 0.7382], ["As", "2a", 0, 0.0031, 0.4706], ["As", "2a", 0, 0.5672, 0.8821], ["S", "2a", 0, 0.2562, 0.5939], ["S", "2a", 0, 0.7237, 0.1081], ["S", "4b", 0.227, 0.0603, 0.3012], ["S", "4b", 0.2312, 0.3935, 0.9511]], "relaxed_in": "LDA", "starting_structure": "a measured one from the Crystallography Open Database"}, "notes_on_the_results": {"notes": ["Electronic permittivity ε∞, with the ions held: 11.06 along a, 11.94 along b and 10.88 along c, with a mean of 11.29. Well below the gap and above the vibrations, the mean gives a refractive index of 3.361, and the birefringence is 0.156. In LDA, whose gaps are usually too narrow, the least direct gap is only 0.68 eV, and spin–orbit coupling is left out, so the index and the figures that follow from it may be far off.", "Born charges in e, as means over directions, with their range over an element's sites: Pb +3.77 to +4.34, Cu +0.26, As +1.86 to +2.12, S −2.42 to −1.54.", "Static permittivity, with the ions free and the cell held: 24.6 along a, 24.8 along b and 20.8 along c, with a mean of 23.4. Of the 12.1 that the ions add to the mean, 2.88 comes from the vibration at 128 cm⁻¹ (kinetic energy 88% S) and 1.24 from that at 64 cm⁻¹ (50% Pb, 20% As, 18% Cu and 13% S). The lowest vibration that adds 0.1 or more is at 42 cm⁻¹ (70% Pb, 10% Cu and 10% As), and adds 0.17. The polar vibrations' mean frequency, weighted by what each adds and taken over inverse squares, is 82 cm⁻¹.", "Optical vibrations at Γ, without the longitudinal shift, run from 39 to 366 cm⁻¹, and number 69. The lowest one's kinetic energy is 77% Pb and 13% As, and the highest one's 76% S and 24% As. With the field that a long polar wave brings, the highest frequency in any direction is 367 cm⁻¹."], "on_the_method": {"caveats": ["In LDA, whose gaps are usually too narrow, the least direct gap is only 0.68 eV, and spin–orbit coupling is left out, so the index and the figures that follow from it may be far off."]}}, "run_times": {"this_calculation": ["Our DFT code, LDA DFPT Γ-point phonons, permittivity and Born charges with their ground state (24 atoms, 96 k-points, 8×8×8 k-mesh for the field's response in a reduced basis): 48 min on 16 vCPUs (AMD EPYC)."]}}